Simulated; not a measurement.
{"material": "Ta2Be17", "space_group": "R-3m (166)", "method": "Plane-wave PAW DFT in our DFT code, on a perfect, fully ordered crystal, which may really be disordered, or stable only at another pressure or temperature. The main method, r²SCAN, relaxed it at 0 K within its space group, and searched its primitive cell for a lower electronic or magnetic state. Its Fermi surface is in r²SCAN, PBEsol, LAK (the meta-GGA of Lebeda, Aschebrock and Kümmel), HSE06 and r²SCAN with spin–orbit coupling, all from that structure and any moments, with no further search. Spin–orbit coupling is left out unless it's named. The interpolated bands were cut into sheets at a row of energies, for a thermal mean at 295 K, and Chambers's formula was summed over the electrons' semiclassical orbits on them, without magnetic breakdown. Except in any section on phonons, the scattering isn't calculated. Every state is assumed to have either the same mean free path λ or the same relaxation time, whose size then cancels from the weak-field Hall coefficient.", "definitions": "The Hall tensor R is that of E = (R B) × J, and is negative for electrons. Its mean is a third of its trace. The Hall density is 1/|eR|, from that mean, and counts the carriers only for a single round pocket. ρλ is the resistivity times an equal path, and its mean is that of the mean conductivity. The Hall mobility is the size of the mean R over the mean resistivity, so in an anisotropic metal it mixes directions. It's left out where the anisotropy is extreme, or puts it above the mobility for every choice of axes. The ballistic conductance is per area of the named plane. x lies along a, y in the plane of a and b, and z at right angles to both.", "tests": "Our tests, as shares of a Hall tensor's largest component (or of 0.5e-10 m³/C, if that is more), for assumed scattering: in the main method, finer meshes and sheets moved about 4,000 metals' tensors at 0 K by a median 0.3%, about one in 100 by over 10%, and the worst by 56%. Our own sum over the triangles stands in for the orbits where the usual sheets failed, where ρλ differs over tenfold between directions, or where the tensors at 0 and 295 K lie very far apart. In PBEsol, VASP with BoltzTraP2 repeated 131 cells of up to 8 atoms within a median 2.5% for equal paths and 5% for equal times, though a tenth were over about 20% off, and the worst 73%. The finer settings moved the mean transverse magnetoresistance at 100 T nm by a median 0.3% of itself and up to 20%, where it's over 0.001%. HSE06's k-mesh is twice as coarse as the others', and neither it nor the phonons' meshes were tested.", "lab_check": "Our Hall coefficients missed their lab check, which was fixed beforehand for equal paths. In 15 nonmagnetic compounds at room temperature, two of them silicides and none an aluminide, the main method's differed from the measured ones by a median 59%, with one sign wrong, and 5 of 14 elements' signs were wrong too. For equal times the compounds' differed by 57%, with no sign wrong. With the phonons' own scattering they differed by 39%, with no sign wrong, in the 14 that gave a value. Most of the measurements are of films or were read off figures, and three doubtful ones were left out. Other studies of three of our worst misses, which we looked for only afterwards, differ from those used by up to tenfold and lie nearer to ours, so these figures may overstate our errors up to twofold.", "series": ["The Be–Ta system: Hall coefficients", "Crystals in R-3m with 2+3+6+6 Be and 2 X in the primitive cell: Hall coefficients"], "doubts": ["Some of these results are doubtful; see the notes after them."], "with_the_phonons'_scattering": "Its phonons weren't calculated, so its stability is unchecked too.", "Hall_coefficient_at_295_K_for_assumed_scattering_1e-10_m3_C": {"r²SCAN": {"equal_mean_free_paths": {"field along a": 3.98, "field along c": 0.709, "mean": 2.89}, "equal_relaxation_times": {"field along a": 4.93, "field along c": 0.925, "mean": 3.6}}, "PBEsol": {"equal_mean_free_paths": {"field along a": 4.07, "field along c": 0.716, "mean": 2.95}, "equal_relaxation_times": {"field along a": 5.06, "field along c": 0.966, "mean": 3.7}}, "LAK": {"equal_mean_free_paths": {"field along a": 4.03, "field along c": 0.746, "mean": 2.93}, "equal_relaxation_times": {"field along a": 5.05, "field along c": 1.0, "mean": 3.7}}, "HSE06": {"equal_mean_free_paths": {"field along a": 4.01, "field along c": 0.804, "mean": 2.94}, "equal_relaxation_times": {"field along a": 4.93, "field along c": 1.02, "mean": 3.63}}, "r²SCAN with spin–orbit coupling": {"equal_mean_free_paths": {"field along a": 3.89, "field along c": 0.715, "mean": 2.83}, "equal_relaxation_times": {"field along a": 4.65, "field along c": 0.77, "mean": 3.35}}}, "its_mean_for_equal_paths": {"sign": "All 5 methods with a value have it positive, though they share that assumption.", "range_across_methods_1e-10_m3_C": 0.12, "as_percent_of_their_mean_size": 4.1}, "from_that_mean": {"r²SCAN": {"sign": "as of holes", "Hall_density_1e22_per_cm3": 2.16, "Hall_density_per_atom": 0.189, "Hall_mobility_for_each_nm_of_path_cm2_V_s": 1.87}, "PBEsol": {"sign": "as of holes", "Hall_density_1e22_per_cm3": 2.11, "Hall_density_per_atom": 0.185, "Hall_mobility_for_each_nm_of_path_cm2_V_s": 1.9}, "LAK": {"sign": "as of holes", "Hall_density_1e22_per_cm3": 2.13, "Hall_density_per_atom": 0.187, "Hall_mobility_for_each_nm_of_path_cm2_V_s": 1.87}, "HSE06": {"sign": "as of holes", "Hall_density_1e22_per_cm3": 2.12, "Hall_density_per_atom": 0.186, "Hall_mobility_for_each_nm_of_path_cm2_V_s": 1.89}, "r²SCAN with spin–orbit coupling": {"sign": "as of holes", "Hall_density_1e22_per_cm3": 2.2, "Hall_density_per_atom": 0.193, "Hall_mobility_for_each_nm_of_path_cm2_V_s": 1.79}}, "by_band_in_r²SCAN_for_equal_paths": {"about": "The bands near the Fermi level, upwards in energy, but for those with next to no part. Two that a screw axis sticks together on a face of the zone count as one.", "bands": [{"percent_of_the_conductivity": 5.3, "part_of_the_mean_Hall_coefficient_1e-10_m3_C": 1.11}, {"percent_of_the_conductivity": 45.5, "part_of_the_mean_Hall_coefficient_1e-10_m3_C": 2.39}, {"percent_of_the_conductivity": 49.2, "part_of_the_mean_Hall_coefficient_1e-10_m3_C": -0.607}]}, "magnetoresistance": {"about": "The rise of the resistivity in a field, in % and to no finer than 0.001, for equal paths. It depends only on the field times the path. A mean is over fields and currents along x, y and z. These values have no lab check.", "transverse_mean": {"r²SCAN": {"100 T nm": 1.7, "1000 T nm": 44.0}, "PBEsol": {"100 T nm": 1.7, "1000 T nm": 44.0}, "LAK": {"100 T nm": 1.7, "1000 T nm": 44.0}, "HSE06": {"100 T nm": 1.7, "1000 T nm": 43.0}, "r²SCAN with spin–orbit coupling": {"100 T nm": 1.6, "1000 T nm": 43.0}}, "longitudinal_mean": {"r²SCAN": {"100 T nm": 1.1, "1000 T nm": 35.0}, "PBEsol": {"100 T nm": 1.1, "1000 T nm": 35.0}, "LAK": {"100 T nm": 1.1, "1000 T nm": 35.0}, "HSE06": {"100 T nm": 1.1, "1000 T nm": 34.0}, "r²SCAN with spin–orbit coupling": {"100 T nm": 1.0, "1000 T nm": 34.0}}, "in_r²SCAN_at_100_T_nm": {"field along x": {"current along x": 1.3, "current along y": 2.0, "current along z": 1.9}, "field along y": {"current along x": 2.0, "current along y": 1.2, "current along z": 1.9}, "field along z": {"current along x": 1.4, "current along y": 1.4, "current along z": 0.95}}}, "Fermi_surface": {"r²SCAN": {"rho_lambda_1e-16_ohm_m2": {"along a": 16.2, "along c": 14.3, "mean": 15.5}, "mean_speed_1e5_m_s": 6.39, "ballistic_conductance_1e15_S_m2": {"(0001)": 0.508, "(10-10)": 0.472, "(11-20)": 0.468, "(10-11)": 0.485}}, "PBEsol": {"rho_lambda_1e-16_ohm_m2": {"along a": 16.2, "along c": 14.3, "mean": 15.5}, "mean_speed_1e5_m_s": 6.0, "ballistic_conductance_1e15_S_m2": {"(0001)": 0.506, "(10-10)": 0.471, "(11-20)": 0.467, "(10-11)": 0.484}}, "LAK": {"rho_lambda_1e-16_ohm_m2": {"along a": 16.4, "along c": 14.4, "mean": 15.7}, "mean_speed_1e5_m_s": 6.52, "ballistic_conductance_1e15_S_m2": {"(0001)": 0.501, "(10-10)": 0.465, "(11-20)": 0.462, "(10-11)": 0.479}}, "HSE06": {"rho_lambda_1e-16_ohm_m2": {"along a": 16.3, "along c": 14.4, "mean": 15.6}, "mean_speed_1e5_m_s": 7.18, "ballistic_conductance_1e15_S_m2": {"(0001)": 0.505, "(10-10)": 0.468, "(11-20)": 0.465, "(10-11)": 0.482}}, "r²SCAN with spin–orbit coupling": {"rho_lambda_1e-16_ohm_m2": {"along a": 16.5, "along c": 14.6, "mean": 15.8}, "mean_speed_1e5_m_s": 6.16, "ballistic_conductance_1e15_S_m2": {"(0001)": 0.498, "(10-10)": 0.463, "(11-20)": 0.459, "(10-11)": 0.476}}}, "at_0_K": {"Hall_coefficient_1e-10_m3_C": {"r²SCAN": {"equal_mean_free_paths": {"field along a": 3.95, "field along c": 0.732, "mean": 2.88}, "equal_relaxation_times": {"field along a": 4.88, "field along c": 0.884, "mean": 3.55}}}, "largest_change_of_a_component_with_finer_meshes_and_sheets_in_r²SCAN": {"equal_mean_free_paths": {"1e-10_m3_C": 0.006, "percent_of_the_largest_component": 0.2}, "equal_relaxation_times": {"1e-10_m3_C": 0.011, "percent_of_the_largest_component": 0.2}}}, "copper_calculated_likewise": {"Hall_coefficient_at_295_K_1e-10_m3_C": {"with_the_phonons'_scattering": {"r²SCAN": -0.399, "PBEsol": -0.389, "RPBE": -0.477}, "equal_mean_free_paths": {"r²SCAN": -0.357, "PBEsol": -0.358, "LAK": -0.35, "HSE06": -0.375}, "equal_relaxation_times": {"r²SCAN": -0.452, "PBEsol": -0.453, "LAK": -0.444, "HSE06": -0.472}}, "transverse_magnetoresistance_at_100_T_nm_percent": {"r²SCAN": 0.027, "PBEsol": 0.027, "LAK": 0.027, "HSE06": 0.028}}, "structure_in_r²SCAN": {"conventional_cell": {"lengths_A": [7.3484, 7.3484, 10.6842], "angles_deg": [90.0, 90.0, 120.0]}, "primitive_vectors_A": [[3.6742, 2.1213, 3.5614], [-3.6742, 2.1213, 3.5614], [0.0, -4.2426, 3.5614]], "fractional_sites": [["Ta", 0.3408, 0.3408, 0.3408], ["Ta", 0.6592, 0.6592, 0.6592], ["Be", 0.0991, 0.0991, 0.0991], ["Be", 0.9009, 0.9009, 0.9009], ["Be", 0.0, 0.0, 0.5], ["Be", 0.5, 0.0, 0.0], ["Be", 0.0, 0.5, 0.0], ["Be", 0.2952, 0.7048, 0.0], ["Be", 0.0, 0.2952, 0.7048], ["Be", 0.7048, 0.0, 0.2952], ["Be", 0.7048, 0.2952, 0.0], ["Be", 0.0, 0.7048, 0.2952], ["Be", 0.2952, 0.0, 0.7048], ["Be", 0.6528, 0.1612, 0.6528], ["Be", 0.6528, 0.6528, 0.1612], ["Be", 0.1612, 0.6528, 0.6528], ["Be", 0.3472, 0.8388, 0.3472], ["Be", 0.8388, 0.3472, 0.3472], ["Be", 0.3472, 0.3472, 0.8388]]}, "notes_on_the_results": {"doubts": ["In HSE06 the program warned of a possible lower state, with a gap or unpaired spins, though true metals can get that warning too. None was searched for."]}, "run_times": ["r²SCAN relaxation of the crystal, with a search for lower electronic states, in our DFT code (19 atoms): 151 s on 32 vCPUs (AMD EPYC 9755).", "r²SCAN Fermi sheets at 295 K, with their orbits in a magnetic field, in our DFT code (19 atoms): 224 s on 16 vCPUs (Intel Xeon).", "r²SCAN Fermi sheets at 0 K, with their orbits in a magnetic field, in our DFT code, 2 runs (19 atoms): 22 to 84 s each on 16 vCPUs (AMD EPYC, AMD EPYC 9755).", "PBEsol Fermi sheets at 295 K, with their orbits in a magnetic field, in our DFT code (19 atoms): 154 s on 16 vCPUs (AMD EPYC).", "LAK Fermi sheets at 295 K, with their orbits in a magnetic field, in our DFT code (19 atoms): 202 s on 16 vCPUs (Intel Xeon).", "HSE06 Fermi sheets at 295 K, with their orbits in a magnetic field, in our DFT code (19 atoms): 133 s on 16 vCPUs (AMD EPYC).", "r²SCAN with spin–orbit coupling Fermi sheets at 295 K, with their orbits in a magnetic field, in our DFT code (19 atoms): 171 s on 16 vCPUs (Intel Xeon)."]}